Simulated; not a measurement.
{"formula": "ZrCuGa", "space_group": "P6_3/mmc", "property": "orbital make-up of the electronic states", "method": {"name": "r²SCAN, with Löwdin's projections of the states", "program": "our DFT code", "known_error": "In our tests on 61 crystals, our DFT code and VASP agreed within 0.05 eV on a centre and 1 point on a share nine times in ten, but another choice of orbitals often changes a share by 10 to 60% of itself, and typically moves a centre by 0.1 eV, or by 0.3 for an early metal's d and 0.7 for a metal's p."}, "notes": ["Our DFT code projects the states on free atoms' orbitals, made orthogonal by Löwdin's method, and our own script averages over energy, so counts and shares are approximate.", "A shell's centre is the mean energy of the middle 80% of its filled states, over all its element's atoms, and its marks are the means around their 10% and 90% points. Its count includes its share of the bonds, so a formally empty shell has one too.", "Energies are from the Fermi level, and states are counted down to −12 eV, or −17 for Zr 4d, Ga 4s and Ga 4p. A shell may have gaps between its marks, so its centre is a mean and needn't be a level. Weight in a distant band can pull a mark far out, and the centre too.", "Densities of states are of both spins, and are converged to about 5%, except beside narrow peaks and in dips. Those at the Fermi level are averaged over about 0.1 eV, so beside a steep edge they take in its tail.", "The rest of the states lies in shells that aren't named, such as most elements' outer s, or in no orbital, as between the atoms. Most metals' empty p shells aren't projected on, so their neighbours' counts and shares take in part of that weight.", "The remaining notes are on the crystal's structure and ground state.", "A crystal with this formula and space group has been made, but this one began from another, predicted structure, and needn't have the same arrangement of atoms."], "structure": {"cell": {"a": 4.461, "c": 5.637}, "sites": [["Zr", "2c", "1/3", "2/3", 0.25], ["Cu", "2d", "1/3", "2/3", 0.75], ["Ga", "2a", 0, 0, 0]], "relaxed_in": "r²SCAN", "starting_structure": "a calculated one from the Alexandria database"}, "values": {"filled_shells": {"Zr 4d": {"electrons_per_atom": 3.3, "centre_eV": -2.6, "lower_mark_eV": -5.7, "upper_mark_eV": -0.6}, "Cu 3d": {"electrons_per_atom": 9.6, "centre_eV": -3.84, "lower_mark_eV": -4.4, "upper_mark_eV": -2.9}, "Ga 4s": {"electrons_per_atom": 1.1, "centre_eV": -6.97, "lower_mark_eV": -9.1, "upper_mark_eV": -2.8}, "Ga 4p": {"electrons_per_atom": 2.4, "centre_eV": -3.35, "lower_mark_eV": -6.8, "upper_mark_eV": -1.0}}, "states_at_the_fermi_level_per_eV_per_atom": 0.21, "mean_states_per_eV_per_atom_in_ranges_from_the_fermi_level": {"−1.5 to 0 eV": 0.44, "−0.3 to 0 eV": 0.22, "0 to 0.3 eV": 0.27, "0 to 1.5 eV": 0.51}, "shares_at_the_fermi_level_percent": {"Zr 4d": 66, "Ga 4p": 15, "Cu 3d": 9, "Ga 4s": 1, "the rest": 10}, "states_at_the_fermi_level_per_eV_per_atom_of_its_element": {"Zr 4d": 0.42, "Cu 3d": 0.059, "Ga 4s": 0.005, "Ga 4p": 0.094}}, "ground_state": {"method": "r²SCAN", "program": "our DFT code", "energy_above_hull_meV_per_atom": 115, "magnetic_order": "none"}, "notes_on_the_results": {"notes": ["Within 1.5 eV of the Fermi level the density of states, per eV and atom and averaged over about 0.1 eV, is highest (1.11) at the upper end of that range. Within 1.5 eV of the Fermi level it is lowest (0.19) at −0.05 eV.", "The remaining notes are on the crystal's structure and ground state.", "The crystal lies 115 meV per atom above another structure of this formula, one built by analogy with a form of ZrAuGa, in space group P-6m2."]}, "run_times": {"this_property": ["Our DFT code, r²SCAN single point with density of states (6 atoms, 567 k-points, 3,468-point k-mesh for the density of states): 36 s on 4 vCPUs (Intel Xeon)."]}}